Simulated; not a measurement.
{"formula": "MgCoRhSi", "space_group": "F-43m", "property": "orbital make-up of the electronic states", "method": {"name": "r²SCAN, with Löwdin's projections of the states", "program": "our DFT code", "known_error": "In our tests on 61 crystals, our DFT code and VASP agreed within 0.05 eV on a centre and 1 point on a share nine times in ten, but another choice of orbitals often changes a share by 10 to 60% of itself, and typically moves a centre by 0.1 eV, or by 0.3 for an early metal's d and 0.7 for a metal's p."}, "notes": ["Our DFT code projects the states on free atoms' orbitals, made orthogonal by Löwdin's method, and our own script averages over energy, so counts and shares are approximate.", "A shell's centre is the mean energy of the middle 80% of its filled states, over all its element's atoms, and its marks are the means around their 10% and 90% points. Its count includes its share of the bonds, so a formally empty shell has one too.", "Energies are from the Fermi level, and states are counted down to −12 eV, or −17 for Si 3p. A shell may have gaps between its marks, so its centre is a mean and needn't be a level. Weight in a distant band can pull a mark far out, and the centre too.", "Densities of states are of both spins, and are converged to about 5%, except beside narrow peaks and in dips. Those at the Fermi level are averaged over about 0.1 eV, so beside a steep edge they take in its tail.", "The rest of the states lies in shells that aren't named, such as most elements' outer s, or in no orbital, as between the atoms. Most metals' empty p shells aren't projected on, so their neighbours' counts and shares take in part of that weight.", "The remaining notes are on the crystal's structure and ground state.", "r²SCAN puts the magnetic metals Cr, Fe and Co too low in energy beside many of their compounds, so one that has been made can seem unstable, most of all where that element is among its competing phases.", "r²SCAN can give a metal moments that are too large, or that the real one lacks, and can choose the wrong order."], "structure": {"cell": {"a": 5.839}, "sites": [["Mg", "4a", 0, 0, 0], ["Co", "4c", 0.25, 0.25, 0.25], ["Rh", "4d", 0.75, 0.75, 0.75], ["Si", "4b", 0.5, 0.5, 0.5]], "relaxed_in": "r²SCAN", "starting_structure": "a calculated one from the Open Quantum Materials Database"}, "values": {"filled_shells": {"Co 3d": {"electrons_per_atom": 8.1, "centre_eV": -1.86, "lower_mark_eV": -3.9, "upper_mark_eV": -0.8}, "Rh 4d": {"electrons_per_atom": 8.6, "centre_eV": -3.29, "lower_mark_eV": -5.5, "upper_mark_eV": -1.4}, "Si 3p": {"electrons_per_atom": 3.2, "centre_eV": -4.55, "lower_mark_eV": -6.6, "upper_mark_eV": -1.4}}, "states_at_the_fermi_level_per_eV_per_atom": 0.26, "mean_states_per_eV_per_atom_in_ranges_from_the_fermi_level": {"−1.5 to 0 eV": 0.82, "−0.3 to 0 eV": 0.25, "0 to 0.3 eV": 0.26, "0 to 1.5 eV": 0.41}, "shares_at_the_fermi_level_percent": {"Co 3d": 34, "Rh 4d": 28, "Si 3p": 21, "the rest": 17}, "states_at_the_fermi_level_per_eV_per_atom_of_its_element": {"Co 3d": 0.35, "Rh 4d": 0.29, "Si 3p": 0.22}}, "ground_state": {"method": "r²SCAN", "program": "our DFT code", "energy_above_hull_meV_per_atom": 73, "magnetic_order": "antiferromagnetic"}, "notes_on_the_results": {"notes": ["Within 1.5 eV of the Fermi level the density of states, per eV and atom and averaged over about 0.1 eV, is highest (1.54) at the lower end of that range. Within 1.5 eV of the Fermi level it is lowest (0.24) at −0.40 eV."]}, "run_times": {"this_property": ["Our DFT code, r²SCAN single point with density of states (8 atoms, 486 k-points, 2,816-point k-mesh for the density of states, spin-polarised): 36 s on 16 vCPUs (AMD EPYC)."]}}